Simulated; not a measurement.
{"formula": "MgCo3Ga2", "space_group": "P4/mmm", "property": "magnetic moments under pressure", "method": {"name": "r²SCAN, from cells of slightly less and more volume with the shape and atoms relaxed, at 0 K", "program": "dft", "known_error": "In our tests of r²SCAN on three strongly magnetic metals, the net moment's fall with pressure was within 12% of the measured one in two of them, but three times too small in YFe₂, and in 29 crystals whose d ln m/d ln V was 1 or more, another meta-GGA found no magnetic order in half, and typically differed by a factor of two in the rest."}, "notes": ["The remaining notes are on the crystal's structure and ground state.", "r²SCAN puts the magnetic metals Cr, Fe and Co too low in energy beside many of their compounds, so one that has been made can seem unstable, most of all where that element is among its competing phases.", "r²SCAN can give a metal moments that are too large, or that the real one lacks, and can choose the wrong order."], "caution": "The crystal's structure or ground state is in some doubt; see the notes after the results.", "structure": {"cell": {"a": 2.938, "c": 8.676}, "sites": [["Mg", "1a", 0, 0, 0], ["Co", "1d", 0.5, 0.5, 0.5], ["Co", "2h", 0.5, 0.5, 0.1876], ["Ga", "2g", 0, 0, 0.3359]], "relaxed_in": "r²SCAN", "starting_structure": "a calculated one from the Alexandria database"}, "values": {"log_moment_slope_with_log_volume": 3.41, "hydrostatic_bulk_modulus_GPa": 109}, "ground_state": {"method": "r²SCAN", "program": "dft", "energy_above_hull_meV_per_atom": 102, "magnetic_order": "antiferromagnetic"}, "notes_on_the_results": {"notes": ["With 2% less and more volume (steps of 0.02 in ln V), and the shape and atoms relaxed, in the same magnetic order, the pressure changes by +2.31 and −2.04 GPa, which is a bulk modulus of 109 GPa. Each 1% of volume changes a by 0.32% and c by 0.36%.", "The integral of the spin density's size, which is 0.60 μB per atom, changes by −6.97% when squeezed and by +6.68% when stretched, so d ln m/d ln V is 3.41.", "The remaining notes are on the crystal's structure and ground state.", "In its magnetic order, a distortion strains the crystal by up to 2.2%, which is averaged out in the structure that is given."]}, "run_times": {"this_property": ["r²SCAN relaxation in a fixed cell, 8 runs (12 atoms, 576 k-points, spin-polarised): from 16 s (1 step) to 38 s (4 steps) on 16 vCPUs (AMD EPYC), summing to 3.0 min."]}}